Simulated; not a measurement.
{"formula": "Sr2Au9Al3", "space_group": "C2/c", "property": "Bader charges", "method": {"name": "r²SCAN, with Bader's analysis of the density", "program": "our DFT code", "known_error": "In our tests on over 100 crystals, our DFT code's and VASP's mean charges of an element differed by 0.01 e in the median, and by about 0.3 e at most, in perchlorates, where our DFT code's match a calculation with all the electrons."}, "notes": ["Sites are numbered by element in the order of the structure's list, and are given only where an element's atoms differ by 0.05 e or more.", "A Bader charge is not an oxidation state: in a salt it's usually smaller, and in an alloy it also counts how the atoms share the space.", "Our own script averages the atoms' charges, and gives any maximum of the density on a bond between two like atoms of a non-metal or metalloid to those atoms.", "Electrons between the atoms, as in an electride, count as an atom's unless the density has a maximum there.", "The values leave out spin–orbit coupling."], "structure": {"cell": {"a": 13.717, "b": 7.895, "c": 11.116, "beta": 113.92}, "sites": [["Sr", "8f", 0.1676, 0.0824, 0.2493], ["Au", "4e", 0, 0.3608, 0.25], ["Au", "8f", 0.0644, 0.0911, 0.941], ["Au", "8f", 0.1028, 0.4185, 0.0689], ["Au", "8f", 0.1071, 0.3078, 0.7464], ["Au", "8f", 0.2265, 0.4217, 0.4438], ["Al", "4c", 0.25, 0.25, 0], ["Al", "8f", 0.0861, 0.2393, 0.4983]], "relaxed_in": "r²SCAN", "starting_structure": "a calculated one from the Alexandria database"}, "values": {"mean_charges_e": {"Sr": 1.44, "Au": -0.93, "Al": 1.84}, "charges_of_unlike_sites_e": {"Au1": -0.83, "Au2": -1.09, "Au3": -0.81, "Au4": -0.79, "Au5": -1.1}, "mean_basin_volumes_Å3": {"Sr": 16.9, "Au": 24.4, "Al": 7.3}}, "ground_state": {"method": "r²SCAN", "program": "our DFT code", "energy_above_hull_meV_per_atom": 2, "magnetic_order": "none"}, "run_times": {"this_property": ["Our DFT code, r²SCAN single point with Bader charges (28 atoms, 192 k-points): 2.0 min on 16 vCPUs (Intel Xeon)."]}}